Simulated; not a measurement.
{"formula": "AlNb3(AsO4)6", "space_group": "R3", "property": "relaxed structure and formation energy", "method": {"name": "r²SCAN", "program": "dft", "known_error": "On oxides and halides in our tests, it missed measured formation enthalpies by 0.07 eV per atom and volumes by 1% on average. Its competing phases and elements may have used one too. Put on one zero, their energies agreed within 0.13 meV per atom in nine of ten, but about one magnetic run in fifty ended in another state."}, "notes": ["A learned potential took the relaxation's first steps, and DFT finished it. No distortion of lower symmetry was looked for, except any that an order of spins or orbitals brings, so the crystal may be unstable against one.", "The hull is built from a list of measured and predicted phases of these elements, in the same method. Most of those were relaxed by a learned potential and then loosely by DFT, which in a few left the potential's cell as it was.", "In our tests the cohesive energies of 22 transition metals missed by 0.4 eV per atom on average, and a compound carries its elements' errors in proportion.", "A label such as Nb1 counts that element's sites, in the structure's order.", "The formation energy is relative to fcc Al, bcc Nb, black As (not its usual form) and O₂ molecules.", "Our list of phases has no other structure of this formula, so none was compared.", "In a wide-gap oxide of Ti, V, Nb, Ta, Mo or W, the gap in r²SCAN is typically 0 to 15% below the measured edge of absorption, by our tests."], "structure": {"cell": {"a": 8.75, "c": 23.016}, "sites": [["Al", "3a", 0, 0, 0.0011], ["Nb", "3a", 0, 0, 0.2171], ["Nb", "3a", 0, 0, 0.4968], ["Nb", "3a", 0, 0, 0.7113], ["As", "9b", 0.0091, 0.735, 0.1013], ["As", "9b", 0.0161, 0.2951, 0.6078], ["O", "9b", 0.0208, 0.1943, 0.5457], ["O", "9b", 0.0692, 0.8537, 0.7556], ["O", "9b", 0.0882, 0.8837, 0.0491], ["O", "9b", 0.1579, 0.4773, 0.9317], ["O", "9b", 0.1548, 0.6665, 0.1128], ["O", "9b", 0.1608, 0.6834, 0.8323], ["O", "9b", 0.196, 0.4608, 0.3264], ["O", "9b", 0.2035, 0.0834, 0.9541]], "relaxed_in": "r²SCAN", "before_relaxation": {"source": "a guess, made by putting other elements into another crystal's structure, and relaxing or resizing it with learned potentials", "space_group": "R3", "cell": {"a": 8.779, "c": 22.939}, "sites": [["Al", "3a", 0, 0, 0], ["Nb", "3a", 0, 0, 0.2181], ["Nb", "3a", 0, 0, 0.4951], ["Nb", "3a", 0, 0, 0.7115], ["As", "9b", 0.0076, 0.736, 0.1013], ["As", "9b", 0.0176, 0.2949, 0.6069], ["O", "9b", 0.0198, 0.1936, 0.5445], ["O", "9b", 0.0686, 0.854, 0.7563], ["O", "9b", 0.0862, 0.8828, 0.0483], ["O", "9b", 0.1557, 0.4777, 0.932], ["O", "9b", 0.1564, 0.6709, 0.1123], ["O", "9b", 0.1627, 0.6853, 0.8326], ["O", "9b", 0.1941, 0.4623, 0.3264], ["O", "9b", 0.2038, 0.0854, 0.9525]]}}, "values": {"formation_energy_eV_per_atom": -1.942, "energy_above_hull_meV_per_atom": 0, "cohesive_energy_eV_per_atom": 5.13, "band_gap_eV": 3.73, "gap_is_direct": false, "least_direct_gap_eV": 3.75, "density_g_per_cm3": 3.72, "volume_Å3_per_atom": 14.96, "magnetic_order": "none", "dimensions_of_bonding": 3, "is_polar": true, "nearest_neighbours_Å": {"As–O": 1.64, "Al–O": 1.89, "Nb–O": 1.94}, "neighbours": {"Al": "6 O (3 at 1.89 and 3 at 1.91 Å) [AlO₆ octahedron]", "Nb1, Nb2 and Nb3": "6 O at 1.94 to 1.98 Å [NbO₆ octahedron, angles 86 to 95°]", "As1 and As2": "4 O at 1.64 to 1.70 Å [AsO₄ tetrahedron, angles 103 to 117°]", "O1, O2, O4, O5, O6 and O7": "1 As at 1.68 to 1.70 Å and 1 Nb at 1.94 to 1.98 Å (As–O–Nb 141 to 157°)", "O3 and O8": "1 As at 1.64 to 1.65 Å and 1 Al at 1.89 to 1.91 Å (As–O–Al 136 to 142°)"}, "lowest_mixture_of_other_formulas": [{"formula": "NbO(AsO4)", "space_group": "P4/n", "share_of_atoms": 0.618, "formation_energy_eV_per_atom": -2.112, "structure_is_from": "OQMD"}, {"formula": "As2O5", "space_group": "P2_12_12_1", "share_of_atoms": 0.206, "formation_energy_eV_per_atom": -1.209, "structure_is_from": "the Materials Project"}, {"formula": "AlAsO4", "space_group": "P3_121", "share_of_atoms": 0.176, "formation_energy_eV_per_atom": -2.175, "structure_is_from": "the Materials Project"}], "energy_above_that_mixture_meV_per_atom": -5}, "notes_on_the_results": {"notes": ["Through its 6 O, Al shares corners with 6 As. Through its 6 O, each Nb shares corners with 6 As. Through its 4 O, each As shares corners with 1 Al and 3 Nb.", "The relaxed crystal is itself among the listed phases, one built by analogy with a form of AlNb₃P₆O₂₄.", "No moments survive from a start with parallel spins.", "The band gap is indirect, from Γ to the zone-boundary point k = (0, 0.5, 1). The least direct gap lies at the zone-boundary point k = (0, 0.5, 1). Here k is in the reciprocal axes of the conventional cell."]}, "run_times": {"relaxation_and_ground_state": ["The learned potential PET-MAD, first guess at the structure, which DFT may not use (34 atoms): 19 s on 4 vCPUs (AMD EPYC).", "r²SCAN single point, 2 runs (34 atoms): 17 s (25 k-points, spin-polarised) and 18 s (98 k-points) on 16 vCPUs (AMD EPYC).", "r²SCAN relaxation (34 atoms, 25 k-points, 6 steps): 17 s on 16 vCPUs (AMD EPYC).", "r²SCAN single point with band energies, 2 runs (34 atoms, 25 k-points): 29 s (bands at 44 k-points) and 33 s (bands at 40 k-points) on 16 vCPUs (AMD EPYC).", "Together these used 32 vCPU-minutes."]}}